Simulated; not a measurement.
{"series": "A molecule breaks one of a surface atom's bonds (the etchant: HF; the surface: β-Si₃N₄(0001) with 6.0 OH and 6.0 NH per nm²; the site: 1; the bond: to *NH (a back bond); the atom's end groups: F; the atom's bonds to the solid: 3)", "what_changes": "the proton's relay", "about": "These values are gathered from the members' own records, and the series may have further members that aren't given here. A pair of members is compared in the methods that have both. The methods disagree on it if two put it in opposite orders, each by more than any stated margin, and it's otherwise too close to tell if one is within that margin. Signs are counted likewise. A percentage is null where the mean size is within the margin. Agreement between methods doesn't show that they're right.", "quantities": [{"quantity": "the barrier from the lowest earlier minimum on the surface to the saddle, in eV"}, {"quantity": "the largest rise on the whole way from the reactants to the products, any desorption included, in eV"}, {"quantity": "the saddle's energy from the gas, in eV"}, {"quantity": "the adsorption energy, in eV", "methods_and_checks": ["Plane-wave PAW DFT on slabs in VASP 6.6.1, with no zero-point terms. A learned potential proposed the structures, r²SCAN+rVV10 converged them, and any other method is a single point on those. Where 17 saddles from the same search were set against experiments, mostly for small molecules on silicon and metals, r²SCAN+rVV10's energy from the gas was off by 0.38 eV on average (70% of their mean size), and too low in 16. Against seven measured activation energies of eliminations from silanes, halodisilanes and germanes in the gas, r²SCAN+rVV10 with zero-point terms was off by 0.18 eV on average (8%), and missed our mark on the changes between like reactions (0.28 eV off, or about 100% of their mean size). On those molecules ωB97M-V (7%) and CCSD(T) (5%) met our marks. The highest step of one atom's removal didn't predict the measured activation energies of eight whole etches of Si and SiO₂, and missed our mark. Three of those, all by halogens or their atoms, had a stage for which no path to a stable product was found, and the other five were off by 0.8 eV on average (about 80%). These checks, and any counts of repeated searches, are from calculations in our DFT code, another code. The quickest 26 of 28 steps that were searched afresh in both codes had the same sort of outcome, though in one a search found only a part of the path. Their r²SCAN+rVV10 barriers and other energies differed by a mean 0.018 eV (under 2%), and by at most 0.05 eV but for two reaction energies (0.13 and 0.28 eV), whose searches probably found different products. The other 2 weren't compared. RPBE has no dispersion term, so can put a state that dispersion binds, as it does a large adsorbed molecule, far too high. The methods' agreement is therefore also counted without it. A value “on a cluster” is a hybrid's on the slab, corrected to the named method on a cluster that is cut from it, and so isn't independent of that hybrid's."], "members": [{"member": "HF", "note": "Its own record lists a doubt. The bond may stay as a dative one, so this is an addition across it.", "r²SCAN+rVV10": -1.18, "CCSD(T) on a cluster": -0.97, "HSE06-D3(BJ)": -1.03, "rev-vdW-DF2": -1.06, "RPBE": -0.5, "ωB97M-V on a cluster": -1.02}, {"member": "H₂O", "note": "Its own record lists a doubt. The bond may stay as a dative one, so this is an addition across it.", "r²SCAN+rVV10": -1.2, "CCSD(T) on a cluster": -1.0, "HSE06-D3(BJ)": -1.12, "rev-vdW-DF2": -1.12, "RPBE": -0.6, "ωB97M-V on a cluster": -1.05}, {"member": "a group of the surface", "note": "Its own record lists a doubt. The bond may stay as a dative one, so this is an addition across it.", "r²SCAN+rVV10": -0.63, "CCSD(T) on a cluster": -0.56, "HSE06-D3(BJ)": -0.56, "rev-vdW-DF2": -0.58, "RPBE": -0.3, "ωB97M-V on a cluster": -0.56}, {"member": "none", "note": "Its own record lists a doubt. The bond may stay as a dative one, so this is an addition across it.", "r²SCAN+rVV10": -0.63, "CCSD(T) on a cluster": -0.55, "HSE06-D3(BJ)": -0.56, "rev-vdW-DF2": -0.58, "RPBE": -0.3, "ωB97M-V on a cluster": -0.56}], "agreement": {"margin": 0.03, "all methods but CCSD(T) on a cluster and RPBE and ωB97M-V on a cluster": {"on_each_member's_sign": {"agree": 4, "disagree": 0}, "on_each_pair's_order": {"agree": 4, "disagree": 0, "too_close_to_tell": 2}}, "all methods": {"on_each_member's_sign": {"agree": 4, "disagree": 0}, "on_each_pair's_order": {"agree": 4, "disagree": 0, "too_close_to_tell": 2}}, "HSE06-D3(BJ) against r²SCAN+rVV10": {"on_each_member's_sign": {"agree": 4, "disagree": 0}, "on_each_pair's_order": {"agree": 4, "disagree": 0, "too_close_to_tell": 2}, "mean_difference": 0.0925, "mean_absolute_difference_as_percent_of_the_mean_size": 10.2, "mean_absolute_difference_in_changes_between_members_as_percent_of_their_mean_size": 11.1}, "rev-vdW-DF2 against r²SCAN+rVV10": {"on_each_member's_sign": {"agree": 4, "disagree": 0}, "on_each_pair's_order": {"agree": 4, "disagree": 0, "too_close_to_tell": 2}, "mean_difference": 0.075, "mean_absolute_difference_as_percent_of_the_mean_size": 8.2, "mean_absolute_difference_in_changes_between_members_as_percent_of_their_mean_size": 10.6}, "CCSD(T) on a cluster against r²SCAN+rVV10": {"on_each_member's_sign": {"agree": 4, "disagree": 0}, "on_each_pair's_order": {"agree": 4, "disagree": 0, "too_close_to_tell": 2}, "mean_difference": 0.14, "mean_absolute_difference_as_percent_of_the_mean_size": 15.4, "mean_absolute_difference_in_changes_between_members_as_percent_of_their_mean_size": 23.9}, "RPBE against r²SCAN+rVV10": {"on_each_member's_sign": {"agree": 4, "disagree": 0}, "on_each_pair's_order": {"agree": 4, "disagree": 0, "too_close_to_tell": 2}, "mean_difference": 0.485, "mean_absolute_difference_as_percent_of_the_mean_size": 53.3, "mean_absolute_difference_in_changes_between_members_as_percent_of_their_mean_size": 58.4}, "ωB97M-V on a cluster against r²SCAN+rVV10": {"on_each_member's_sign": {"agree": 4, "disagree": 0}, "on_each_pair's_order": {"agree": 4, "disagree": 0, "too_close_to_tell": 2}, "mean_difference": 0.112, "mean_absolute_difference_as_percent_of_the_mean_size": 12.4, "mean_absolute_difference_in_changes_between_members_as_percent_of_their_mean_size": 15.5}}}, {"quantity": "the reaction energy, in eV", "methods_and_checks": ["Plane-wave PAW DFT on slabs in VASP 6.6.1, with no zero-point terms. A learned potential proposed the structures, r²SCAN+rVV10 converged them, and any other method is a single point on those. Where 17 saddles from the same search were set against experiments, mostly for small molecules on silicon and metals, r²SCAN+rVV10's energy from the gas was off by 0.38 eV on average (70% of their mean size), and too low in 16. Against seven measured activation energies of eliminations from silanes, halodisilanes and germanes in the gas, r²SCAN+rVV10 with zero-point terms was off by 0.18 eV on average (8%), and missed our mark on the changes between like reactions (0.28 eV off, or about 100% of their mean size). On those molecules ωB97M-V (7%) and CCSD(T) (5%) met our marks. The highest step of one atom's removal didn't predict the measured activation energies of eight whole etches of Si and SiO₂, and missed our mark. Three of those, all by halogens or their atoms, had a stage for which no path to a stable product was found, and the other five were off by 0.8 eV on average (about 80%). These checks, and any counts of repeated searches, are from calculations in our DFT code, another code. The quickest 26 of 28 steps that were searched afresh in both codes had the same sort of outcome, though in one a search found only a part of the path. Their r²SCAN+rVV10 barriers and other energies differed by a mean 0.018 eV (under 2%), and by at most 0.05 eV but for two reaction energies (0.13 and 0.28 eV), whose searches probably found different products. The other 2 weren't compared. RPBE has no dispersion term, so can put a state that dispersion binds, as it does a large adsorbed molecule, far too high. The methods' agreement is therefore also counted without it. A value “on a cluster” is a hybrid's on the slab, corrected to the named method on a cluster that is cut from it, and so isn't independent of that hybrid's. A relay comes back unchanged, so it can't change this energy. Any differences here only show which forms of the surface and the product each case's search found."], "members": [{"member": "HF", "note": "Its own record lists a doubt. The bond may stay as a dative one, so this is an addition across it.", "r²SCAN+rVV10": 0.19, "CCSD(T) on a cluster": 0.38, "HSE06-D3(BJ)": 0.35, "rev-vdW-DF2": 0.3, "RPBE": 0.81, "ωB97M-V on a cluster": 0.31}, {"member": "H₂O", "note": "Its own record lists a doubt. The bond may stay as a dative one, so this is an addition across it.", "r²SCAN+rVV10": 0.2, "CCSD(T) on a cluster": 0.38, "HSE06-D3(BJ)": 0.36, "rev-vdW-DF2": 0.29, "RPBE": 0.82, "ωB97M-V on a cluster": 0.32}, {"member": "a group of the surface", "note": "Its own record lists a doubt. The bond may stay as a dative one, so this is an addition across it.", "r²SCAN+rVV10": 0.19, "CCSD(T) on a cluster": 0.39, "HSE06-D3(BJ)": 0.34, "rev-vdW-DF2": 0.3, "RPBE": 0.81, "ωB97M-V on a cluster": 0.3}, {"member": "none", "note": "Its own record lists a doubt. The bond may stay as a dative one, so this is an addition across it.", "r²SCAN+rVV10": 0.24, "CCSD(T) on a cluster": 0.45, "HSE06-D3(BJ)": 0.42, "rev-vdW-DF2": 0.31, "RPBE": 0.89, "ωB97M-V on a cluster": 0.38}], "agreement": {"margin": 0.03, "all methods but CCSD(T) on a cluster and RPBE and ωB97M-V on a cluster": {"on_each_member's_sign": {"agree": 4, "disagree": 0}, "on_each_pair's_order": {"agree": 0, "disagree": 0, "too_close_to_tell": 6}}, "all methods": {"on_each_member's_sign": {"agree": 4, "disagree": 0}, "on_each_pair's_order": {"agree": 0, "disagree": 0, "too_close_to_tell": 6}}, "HSE06-D3(BJ) against r²SCAN+rVV10": {"on_each_member's_sign": {"agree": 4, "disagree": 0}, "on_each_pair's_order": {"agree": 3, "disagree": 0, "too_close_to_tell": 3}, "mean_difference": 0.162, "mean_absolute_difference_as_percent_of_the_mean_size": 79.3, "mean_absolute_difference_in_changes_between_members_as_percent_of_their_mean_size": null}, "rev-vdW-DF2 against r²SCAN+rVV10": {"on_each_member's_sign": {"agree": 4, "disagree": 0}, "on_each_pair's_order": {"agree": 0, "disagree": 0, "too_close_to_tell": 6}, "mean_difference": 0.095, "mean_absolute_difference_as_percent_of_the_mean_size": 46.3, "mean_absolute_difference_in_changes_between_members_as_percent_of_their_mean_size": null}, "CCSD(T) on a cluster against r²SCAN+rVV10": {"on_each_member's_sign": {"agree": 4, "disagree": 0}, "on_each_pair's_order": {"agree": 3, "disagree": 0, "too_close_to_tell": 3}, "mean_difference": 0.195, "mean_absolute_difference_as_percent_of_the_mean_size": 95.1, "mean_absolute_difference_in_changes_between_members_as_percent_of_their_mean_size": null}, "RPBE against r²SCAN+rVV10": {"on_each_member's_sign": {"agree": 4, "disagree": 0}, "on_each_pair's_order": {"agree": 3, "disagree": 0, "too_close_to_tell": 3}, "mean_difference": 0.628, "mean_absolute_difference_as_percent_of_the_mean_size": 306.1, "mean_absolute_difference_in_changes_between_members_as_percent_of_their_mean_size": null}, "ωB97M-V on a cluster against r²SCAN+rVV10": {"on_each_member's_sign": {"agree": 4, "disagree": 0}, "on_each_pair's_order": {"agree": 3, "disagree": 0, "too_close_to_tell": 3}, "mean_difference": 0.122, "mean_absolute_difference_as_percent_of_the_mean_size": 59.8, "mean_absolute_difference_in_changes_between_members_as_percent_of_their_mean_size": null}}}]}